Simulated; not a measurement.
{"formula": "C10H10CoN12O2", "space_group": "P2_1/c", "property": "effective masses", "method": {"name": "r²SCAN+rVV10 without spin–orbit coupling or phonons, as the bare bands' conductivity masses, averaged over each edge's carriers at 300 K", "program": "The DFT code and BoltzTraP2 26.3.1"}, "notes": ["A carrier's mass is the harmonic mean over directions.", "The distance to the next band is the least at one k-point, among the states within 0.1 eV of the edge.", "A density-of-states mass is that of one band with both spins which would hold as many carriers.", "The moments are held in their order, which a real crystal may have lost at 300 K. Another order, even of nearly the same energy, can halve or double a heavy mass.", "Values are capped at 50 mₑ. A heavier mass is only rough, and the interpolation's noise can make it far too light.", "Coordinates of k are in the reciprocal axes of the conventional cell.", "The remaining notes are on the crystal's structure and ground state.", "Without a U, the gap in r²SCAN+rVV10 of a compound with moments on an open d shell can be several times too narrow.", "r²SCAN+rVV10 can choose the wrong magnetic order, or give one to a crystal that really has none."], "caution": "Some of these results are doubtful; see the notes after them.", "values": {"electron_mass_mₑ": "over 50", "electron_masses_by_direction_mₑ": {"along b": "over 50", "at 6° from [10−1]": "over 50", "at 24° from [101]": "over 50"}, "electron_density_of_states_mass_mₑ": 20, "effective_density_of_conduction_states_at_300_K_per_cm3": 2.2e+21, "conduction_bottom_at": "zone-boundary point k = (0.5, 0, 0)", "distance_to_the_next_conduction_band_of_its_spin_eV": 0.0, "distance_to_the_conduction_bottom_of_the_other_spin_eV": 0.18, "hole_mass_mₑ": "over 50", "hole_masses_by_direction_mₑ": {"along b": "over 50", "along c": "over 50", "normal to the bc plane": "over 50"}, "hole_density_of_states_mass_mₑ": 18, "effective_density_of_valence_states_at_300_K_per_cm3": 1.9e+21, "valence_top_at": "Γ", "distance_to_the_next_valence_band_of_its_spin_eV": 0.0, "distance_to_the_valence_top_of_the_other_spin_eV": 0.21}, "structure": {"cell": {"a": 6.083, "b": 11.239, "c": 10.396, "beta": 108.29}, "sites": [["Co", "2a", 0, 0, 0], ["C", "4e", 0.0422, 0.2454, 0.5708], ["C", "4e", 0.1242, 0.7044, 0.3714], ["C", "4e", 0.1113, 0.1267, 0.586], ["C", "4e", 0.2807, 0.2212, 0.9435], ["C", "4e", 0.3485, 0.1598, 0.4592], ["O", "4e", 0.2481, 0.5265, 0.6863], ["N", "4e", 0.1284, 0.1778, -0.0003], ["N", "4e", 0.1919, 0.5912, 0.3952], ["N", "4e", 0.2265, 0.7442, 0.7897], ["N", "4e", 0.2645, 0.0838, 0.531], ["N", "4e", 0.3391, 0.5731, 0.3251], ["N", "4e", 0.3594, 0.6717, 0.2622], ["H", "4e", 0.0388, 0.0661, 0.6433], ["H", "4e", 0.2497, 0.6072, 0.7266], ["H", "4e", 0.3508, 0.1598, 0.8859], ["H", "4e", 0.4057, 0.5063, 0.6879], ["H", "4e", 0.4726, 0.1258, 0.4131]], "relaxed_in": "r²SCAN+rVV10", "starting_structure": "a measured one from the Crystallography Open Database"}, "ground_state": {"method": "r²SCAN+rVV10", "program": "dft", "energy_above_hull_meV_per_atom": 246, "magnetic_order": "ferromagnetic", "kind_of_order_is_decided_in_this_method": false}, "notes_on_the_results": {"notes": ["Electrons, whose edge lies at the zone-boundary point k = (0.5, 0, 0): 210 mₑ along b, 720 at 6° from [10−1] and 1400 at 24° from [101], with a harmonic mean of 440. Their density-of-states mass, that of one band with both spins which would hold as many carriers as all their valleys do, is 19.6 mₑ. At the edge's own wavevector, the next band of its spin lies 0.01 eV higher. Among the states within 0.1 eV of the edge, that vertical distance falls to zero. The other spin's edge lies about 0.18 eV higher.", "The valence band comes within 0.02 eV of its top at the zone-boundary point k = (0.5, 0, 0) too.", "Holes, whose edge lies at Γ: 140 mₑ along b, 190 along c and 2000 normal to the bc plane, with a harmonic mean of 230. Their band comes within 0.02 eV of that edge at the zone-boundary point k = (0.5, 0, 0), where the gap counts as direct. Their density-of-states mass, that of one band with both spins which would hold as many carriers as all their valleys do, is 17.9 mₑ. At the edge's own wavevector, the next band of its spin lies 0.03 eV lower. Among the states within 0.1 eV of the edge, that vertical distance falls to zero. The other spin's edge lies about 0.21 eV lower.", "HSE06 puts the conduction bottom at Γ, so the electrons' masses may differ from these.", "HSE06 puts the valence top near k = (0.17, 0, −0.5), so the holes' masses may differ from these.", "The gap of these bands, 1.67 eV, is well under HSE06's, 3.59, but HSE06 can overstate the gaps of such compounds, so either may be the nearer.", "A check of the slopes at some points suggests that the interpolation makes the electrons about 9% too heavy.", "A check of the slopes at some points suggests that the interpolation makes the holes about 9% too heavy.", "The remaining notes are on the crystal's structure and ground state.", "Its volume ends 6% smaller than in the measured structure from which it began. The calculation leaves out thermal and zero-point expansion.", "The magnetic order is undecided, since the lowest states are too close to rank with confidence."], "on_the_method": {"known_error": "We have no test on magnets or on crystals of molecules or on bands as narrow as its electrons' and holes', whose masses depend strongly on the functional, and whose real carriers often hop as small polarons."}}, "run_times": {"this_property": ["r²SCAN+rVV10 single point with band energies, 5 runs (70 atoms, 60 k-points, spin-polarised): from 63 s (bands at 30 k-points) to 5.1 min (bands at 320 k-points) on 16 vCPUs (Intel Xeon), summing to 14 min.", "BoltzTraP2, band interpolation and Boltzmann transport (70 atoms, 15 bands, 84 irreducible k-points): 7 s on 4 vCPUs (AMD EPYC).", "Together these used 3.8 vCPU-hours."]}}